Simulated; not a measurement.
{"formula": "CsRb2CaF5", "space_group": "Immm", "property": "relaxed structure and formation energy", "method": {"name": "r²SCAN", "program": "dft", "known_error": "On oxides and halides in our tests, it missed measured formation enthalpies by 0.07 eV per atom and volumes by 1% on average. Its competing phases and elements may have used any of our builds. Put on one zero, their energies agreed within 0.13 meV per atom in nine of ten, but about one magnetic run in fifty ended in another state."}, "notes": ["A learned potential took the relaxation's first steps, and DFT finished it. No distortion of lower symmetry was looked for, except any that an order of spins or orbitals brings, so the crystal may be unstable against one.", "The hull is built from a list of measured and predicted phases of these elements, in the same method. Most of those were relaxed by a learned potential and then loosely by DFT, which in a few left the potential's cell as it was.", "A label such as F1 counts that element's sites, in the structure's order.", "The formation energy is relative to bcc Cs, bcc Rb, fcc Ca and F₂ molecules.", "Our list of phases has no other structure of this formula, so none was compared.", "The gap of a halide in r²SCAN is typically 25 to 35% too narrow, by our tests."], "values": {"formation_energy_eV_per_atom": -3.338, "energy_above_hull_meV_per_atom": 16, "cohesive_energy_eV_per_atom": 4.3, "band_gap_eV": 6.5, "gap_is_direct": true, "least_direct_gap_eV": 6.5, "density_g_per_cm3": 3.82, "volume_Å3_per_atom": 21.19, "magnetic_order": "none", "dimensions_of_bonding": 3, "is_polar": false, "nearest_neighbours_Å": {"Ca–F": 2.2, "Rb–F": 2.73, "Cs–F": 3.26}, "neighbours": {"Cs": "10 F (8 at 3.26 and 2 at 3.29 Å)", "Rb": "7 F (2 at 2.73, 1 at 2.84 and 4 at 2.94 Å)", "Ca": "6 F (2 at 2.20 and 4 at 2.25 Å) [CaF₆ octahedron, angles 86 to 94°]", "F1": "2 Ca at 2.20 Å (180° apart), 2 Rb at 2.84 Å and 2 Cs at 3.29 Å", "F2": "1 Ca at 2.25 Å, 3 Rb (1 at 2.73 and 2 at 2.94 Å) and 2 Cs at 3.26 Å"}, "shortest_distances_of_other_pairs_Å": {"Rb–Ca": 3.59, "Cs–Ca": 3.96}, "lowest_mixture_of_other_formulas": [{"formula": "CsCaF3", "space_group": "Pm-3m", "share_of_atoms": 0.556, "formation_energy_eV_per_atom": -3.74, "structure_is_from": "the Materials Project"}, {"formula": "RbF", "space_group": "Fm-3m", "share_of_atoms": 0.444, "formation_energy_eV_per_atom": -2.87, "structure_is_from": "the Materials Project"}], "energy_above_that_mixture_meV_per_atom": 16}, "structure": {"cell": {"a": 4.401, "b": 6.581, "c": 13.166}, "sites": [["Cs", "2a", 0, 0, 0], ["Rb", "4j", 0.5, 0, 0.2844], ["Ca", "2c", 0.5, 0.5, 0], ["F", "2d", 0.5, 0, 0.5], ["F", "8l", 0, 0.2341, 0.3751]], "relaxed_in": "r²SCAN", "before_relaxation": {"source": "a calculated one from the Alexandria database", "space_group": "Immm", "cell": {"a": 4.475, "b": 6.671, "c": 13.372}, "sites": [["Cs", "2a", 0, 0, 0], ["Rb", "4j", 0.5, 0, 0.2841], ["Ca", "2c", 0.5, 0.5, 0], ["F", "2d", 0.5, 0, 0.5], ["F", "8l", 0, 0.2334, 0.375]]}}, "notes_on_the_results": {"notes": ["Through its 6 F, Ca shares corners with 2 Ca (Ca–F–Ca 180°). That count leaves out Cs and Rb.", "No moments survive from a start with parallel spins.", "The band gap is direct, at Γ."]}, "run_times": {"relaxation_and_ground_state": ["The learned potential PET-MAD, first guess at the structure, which DFT may not use (9 atoms): 10 s on 4 vCPUs (AMD EPYC).", "r²SCAN single point, 2 runs (9 atoms): 11 s (48 k-points, spin-polarised) and 16 s (192 k-points) on 4 vCPUs (Intel Xeon).", "r²SCAN relaxation (9 atoms, 48 k-points, 4 steps): 11 s on 4 vCPUs (Intel Xeon).", "r²SCAN single point with band energies, 2 runs (9 atoms, 48 k-points): 7 s (bands at 5 k-points) and 21 s (bands at 80 k-points) on 4 vCPUs (Intel Xeon).", "Together these used 5.1 vCPU-minutes."]}}